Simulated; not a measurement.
{"formula": "Ca2PuIr2", "space_group": "Immm", "property": "orbital make-up of the electronic states", "method": {"name": "r²SCAN, with Löwdin's projections of the states", "program": "our DFT code", "known_error": "In our tests on 61 crystals, our DFT code and VASP agreed within 0.05 eV on a centre and 1 point on a share nine times in ten, but another choice of orbitals often changes a share by 10 to 60% of itself, and typically moves a centre by 0.1 eV, or by 0.3 for an early metal's d and 0.7 for a metal's p."}, "notes": ["Our DFT code projects the states on free atoms' orbitals, made orthogonal by Löwdin's method, and our own script averages over energy, so counts and shares are approximate.", "A shell's centre is the mean energy of the middle 80% of its filled states, over all its element's atoms, and its marks are the means around their 10% and 90% points. Its count includes its share of the bonds, so a formally empty shell has one too.", "Energies are from the Fermi level, and states are counted down to −12 eV, or −17 for Pu 6d. A shell may have gaps between its marks, so its centre is a mean and needn't be a level. Weight in a distant band can pull a mark far out, and the centre too.", "In reality the 5f states of Pu are much changed by spin–orbit coupling and by correlation, which are left out, so their figures are only a rough guide.", "Densities of states are of both spins, and are converged to about 5%, except beside narrow peaks and in dips. Those at the Fermi level are averaged over about 0.1 eV, so beside a steep edge they take in its tail.", "The rest of the states lies in shells that aren't named, such as most elements' outer s, or in no orbital, as between the atoms. Most metals' empty p shells aren't projected on, so their neighbours' counts and shares take in part of that weight.", "The empty d shell of Ca is projected on for the shares, and not for the counts.", "The d shells of Ca and Pu are wide enough to take in part of the neighbours' states, so their weight in the filled states and at the Fermi level can be too high.", "These states are calculated without spin–orbit coupling, which would split Ir 5d.", "The remaining notes are on the crystal's structure and ground state.", "A partly filled 5f shell has several states in r²SCAN, and a calculation can end in one that is up to 0.1 eV per atom above the lowest, with another gap and another ranking of the magnetic orders. In our tests, r²SCAN's volumes for metals with moments on plutonium ran from 6% too small to 10% too large.", "The ground state's moments on plutonium are the spins alone, without the orbital moments that spin–orbit coupling brings. The real moments on plutonium, and their order, may be quite different, and in many such metals they vanish.", "DFT can miss strong correlation in the 5f bands of plutonium, so the real states at the Fermi level may be quite different.", "r²SCAN can give a metal moments that are too large, or that the real one lacks, and can choose the wrong order."], "values": {"filled_shells": {"Pu 6d": {"electrons_per_atom": 3.1, "centre_eV": -2.46, "lower_mark_eV": -4.4, "upper_mark_eV": -0.4}, "Pu 5f": {"electrons_per_atom": 5.5, "centre_eV": -1.16, "lower_mark_eV": -2.6, "upper_mark_eV": -0.4}, "Ir 5d": {"electrons_per_atom": 8.1, "centre_eV": -2.74, "lower_mark_eV": -4.0, "upper_mark_eV": -1.3}}, "states_at_the_fermi_level_per_eV_per_atom": 0.49, "mean_states_per_eV_per_atom_in_ranges_from_the_fermi_level": {"−1.5 to 0 eV": 1.08, "−0.3 to 0 eV": 0.72, "0 to 0.3 eV": 0.45, "0 to 1.5 eV": 0.86}, "shares_at_the_fermi_level_percent": {"Pu 5f": 32, "Ir 5d": 27, "Pu 6d": 14, "Ca 3d": 11, "the rest": 15}, "states_at_the_fermi_level_per_eV_per_atom_of_its_element": {"Ca 3d": 0.14, "Pu 6d": 0.33, "Pu 5f": 0.79, "Ir 5d": 0.33}}, "structure": {"cell": {"a": 4.26, "b": 5.856, "c": 9.343}, "sites": [["Ca", "4i", 0, 0, 0.3004], ["Pu", "2b", 0, 0.5, 0.5], ["Ir", "4g", 0, 0.2787, 0]], "relaxed_in": "r²SCAN", "starting_structure": "a calculated one from the Alexandria database"}, "ground_state": {"method": "r²SCAN", "program": "our DFT code", "energy_above_hull_meV_per_atom": 0, "magnetic_order": "antiferromagnetic"}, "notes_on_the_results": {"notes": ["Within 1.5 eV of the Fermi level the density of states, per eV and atom and averaged over about 0.1 eV, is highest (1.97) at −0.85 eV. It stays above half of that from −1.33 to −0.53 eV. Within 1.5 eV of the Fermi level it is lowest (0.43) at +0.10 eV."]}, "run_times": {"this_property": ["Our DFT code, r²SCAN single point with density of states, 2 runs (10 atoms, 192 k-points, 1,232-point k-mesh for the density of states, spin-polarised): 88 s to 1.8 min each on 16 vCPUs (Intel Xeon).", "Of these, the runs added for the analysis of the shells (methods run: r²SCAN) used 29 vCPU-minutes.", "Of these, the runs added for the analysis of the Fermi level (methods run: r²SCAN) used 23 vCPU-minutes.", "A calculation may also rest on runs that weren't added for it."]}}